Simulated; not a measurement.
{"formula": "Au3InBi", "space_group": "P2_1/m", "property": "electric field gradients and quadrupole couplings", "method": {"name": "r²SCAN", "program": "dft", "known_error": "These runs use's own PAW data, which differ from the ground state's."}, "notes": ["Spin–orbit coupling is left out, which can move the gradients at and beside Au, In and Bi. In our tests it moved some heavy elements' by next to nothing, and Bi's in Bi₂Se₃ by over half."], "caution": "Some of these results are doubtful; see the notes after them.", "structure": {"cell": {"a": 5.603, "b": 7.075, "c": 5.761, "beta": 104.3}, "sites": [["Au", "2e", 0.0104, 0.25, 0.2511], ["Au", "4f", 0.3224, 0.5503, 0.1443], ["In", "2e", 0.5789, 0.25, 0.4034], ["Bi", "2e", 0.1642, 0.25, 0.773]], "relaxed_in": "r²SCAN", "starting_structure": "a calculated one from the Alexandria database"}, "values": {"sites": {"Au1": {"Vzz_1e21_V_per_m2": 4.38, "asymmetry": 0.96, "isotope": "197Au", "quadrupole_coupling_size_MHz": 58.0, "highest_NQR_line_MHz": 33.1}, "Au2": {"Vzz_1e21_V_per_m2": -10.6, "asymmetry": 0.16, "isotope": "197Au", "quadrupole_coupling_size_MHz": 140, "highest_NQR_line_MHz": 70.5}, "In": {"Vzz_1e21_V_per_m2": -3.05, "asymmetry": 0.14, "isotope": "115In", "quadrupole_coupling_size_MHz": 57.0, "highest_NQR_line_MHz": 9.48}, "Bi": {"Vzz_1e21_V_per_m2": 27.7, "asymmetry": 0.37, "Vzz_axis": "along a", "isotope": "209Bi", "quadrupole_coupling_size_MHz": 283, "highest_NQR_line_MHz": 46.6}}}, "ground_state": {"method": "r²SCAN", "program": "dft", "energy_above_hull_meV_per_atom": 68, "magnetic_order": "none"}, "notes_on_the_results": {"notes": ["The gradients are for atoms at rest. Vzz is the tensor's principal value of largest size. A coupling is the size of eQVzz/h, for the isotope's tabulated quadrupole moment Q (Stone, IAEA, INDC(NDS)-0833, 2021, and for Bi arXiv:2503.19488). A site's number counts its element's sites in the structure's order.", "By Löwdin's projections in the DFT code, Bi's p orbital along the axis of Vzz holds 0.97 electrons, and the two across it 1.08 each on average. These counts move charge from anions to cations, so they compare only between sites with like neighbours, and to about 0.03 electron. In our tests an imbalance of under 0.2 electron followed the gradient poorly.", "The gradient at Au1 and Au2 is less sure than the known error says. Those of linear gold(I) were 11 to 38% too small, and those of square-planar gold(III) up to 1.9 mm/s off, most of all where the measured one is near zero.", "At Au1, Au2 and In, a coarser mesh of k-points may change the gradient by up to a quarter, or by 0.04 × 10²¹ V/m² where it is small.", "Where the asymmetry is near 1, Vzz's sign and axis say little."]}, "run_times": {"this_property": ["r²SCAN single point with electric field gradients (10 atoms, 1,848 k-points): 76 s on 16 vCPUs (Intel Xeon).", "r²SCAN single point with electric field gradients on a coarser k-mesh as a check (10 atoms, 882 k-points): 22 s on 16 vCPUs (Intel Xeon).", "r²SCAN single point (10 atoms, 392 k-points): 33 s on 16 vCPUs (Intel Xeon).", "Together these used 35 vCPU-minutes."]}}